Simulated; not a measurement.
{"formula": "Ba2MgFe2B2P4O18", "space_group": "P-1", "property": "refractive index and optical absorption", "method": {"name": "r²SCAN+U by independent particles, moved to HSE06's gap, without excitons, local fields, phonons or spin–orbit coupling", "program": "dft", "known_error": "We have no test on magnets, and in our tests on 54 other crystals with direct gaps over 1.2 eV, it missed the refractive index measured below the gap by 3% on average."}, "notes": ["In a magnet one shift for all transitions is crude, and those within an ion's own shell, which colour many such crystals, are missing.", "The onsets share the error of HSE06's gap. In our tests on 44 magnetic insulators of 3d metals, HSE06 missed the measured gap, mostly an edge of absorption, by 0.7 eV on average, and was usually too wide.", "Coordinates of k are in the reciprocal axes of the conventional cell.", "The remaining notes are on the crystal's structure and ground state.", "In our tests on oxides, the gap in r²SCAN with a U missed measured ones by 0.5 eV on average, and was about as often too wide as too narrow.", "r²SCAN+U can choose the wrong magnetic order, or give one to a crystal that really has none."], "values": {"refractive_index_at_long_wavelengths": 1.69, "electronic_permittivity": 2.84, "refractive_index_at_589_nm": 1.7, "refractive_index_at_589_nm_by_polarisation": {"at 29° from c": 1.69, "at 50° from a": 1.7, "at 37° from b": 1.71}, "birefringence_at_long_wavelengths": 0.013, "birefringence_at_589_nm": 0.014, "abbe_number": 66, "onset_of_direct_absorption_at_1_per_μm_eV": 5.83, "onset_above_band_gap_eV": 1.5, "onset_of_direct_absorption_at_10_per_μm_eV": 7.25, "direct_absorption_at_589_nm_per_μm": 0, "efficiency_of_an_ideal_solar_cell_0.5_μm_thick_by_direct_absorption_percent": 0.0}, "structure": {"cell": {"a": 5.358, "b": 8.111, "c": 8.244, "alpha": 89.76, "beta": 87.91, "gamma": 80.5}, "sites": [["Ba", "2i", 0.2207, 0.6193, 0.3123], ["Mg", "1a", 0, 0, 0], ["Fe", "2i", 0.2411, 0.698, 0.7901], ["B", "2i", 0.3886, 0.041, 0.7421], ["P", "2i", 0.2786, 0.3108, 0.9415], ["P", "2i", 0.2973, 0.2029, 0.4365], ["O", "2i", 0.0276, 0.2448, 0.978], ["O", "2i", 0.0516, 0.3104, 0.3874], ["O", "2i", 0.2295, 0.4483, 0.8112], ["O", "2i", 0.2345, 0.9396, 0.8175], ["O", "2i", 0.2407, 0.1448, 0.6125], ["O", "2i", 0.3642, 0.044, 0.3287], ["O", "2i", 0.3939, 0.3671, 0.0909], ["O", "2i", 0.4727, 0.1648, 0.8579], ["O", "2i", 0.4872, 0.6947, 0.5679]], "relaxed_in": "r²SCAN+U (U = 2.5 eV on Fe)", "starting_structure": "a calculated one from the Alexandria database"}, "ground_state": {"method": "r²SCAN+U", "program": "dft", "energy_above_hull_meV_per_atom": 22, "magnetic_order": "antiferromagnetic"}, "notes_on_the_results": {"notes": ["Every transition is moved up by 0.67 eV, which makes the least direct gap 4.33 eV, as in HSE06. That is also its band gap.", "The transition across r²SCAN+U's least direct gap, at the zone-boundary point k = (0.5, 0.5, 0), is forbidden or nearly so: its Kane energy 2|p|²/m is under 0.01 eV. No transition at that point up to 3.0 eV higher has a mean Kane energy of 1 eV.", "Direct absorption that is under 1 per μm, but can still matter in a thick piece, begins at the least direct gap of 4.33 eV.", "Some polarisation reaches 1 per μm at 5.66 eV, and at 6.57 eV all of them do, a spread of 0.91 eV. The first polarisation lies at 40° from b and the last at 25° from a, 75° apart. In between, the strongest absorption falls back to 0.08 per μm, at 5.76 eV.", "The remaining notes are on the crystal's structure and ground state.", "Another structure of this formula, one from the Materials Project in space group P1, lies 12 meV per atom below the crystal."]}, "run_times": {"this_property": ["HSE06 single point with band energies (29 atoms, 18 k-points, bands at 6 k-points, spin-polarised): 90 s on 16 vCPUs (AMD EPYC).", "r²SCAN+U single point with independent-particle optics (29 atoms, 112 k-points, 198 bands, k·p interpolation between the k-points, spin-polarised): 3.6 min on 16 vCPUs (AMD EPYC).", "r²SCAN+U single point with independent-particle optics (29 atoms, 112 k-points, 1 k-point for the optics, 68 empty bands, spin-polarised): 4.1 min on 16 vCPUs (AMD EPYC).", "Together these used 2.5 vCPU-hours."]}}